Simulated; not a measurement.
{"formula": "NbNi3", "space_group": "Pmmn", "property": "relaxed structure and ground state", "method": {"name": "r²SCAN", "program": "ABINIT 10.8.3", "in_general": "The crystal is relaxed with density functional theory in ABINIT, a plane-wave PAW code, using r²SCAN, a meta-GGA functional, with spin. DFT starts from a learned potential's guess (PET-MAD or PET-OMat) where that lies near the starting structure, and from the starting structure too where the guess goes far. A few collinear magnetic orders are tried wherever a moment survives, and the relaxation keeps the starting symmetry unless such an order lowers it. All this is at 0 K, for perfectly ordered crystals, without zero-point energy, spin–orbit coupling, a Hubbard U or long-range dispersion forces. ABINIT's PAW files are the JTH set, which was made with PBE."}, "values": {"volume_Å3_per_atom": 12.08, "density_g_per_cm3": 9.25, "formation_energy_eV_per_atom": -0.284, "band_gap_eV": 0.0, "magnetic_order": "none"}, "structure": {"origin_choice": 2, "cell": {"a": 4.222, "b": 5.068, "c": 4.516}, "sites": [["Nb", "2a", 0.25, 0.25, 0.1505], ["Ni", "2b", 0.25, 0.75, 0.1825], ["Ni", "4e", 0.25, 0.0009, 0.6583]], "relaxed_in": "r²SCAN", "starting_structure": "a measured one from the Crystallography Open Database", "before_relaxation": {"space_group": "Pmmn", "origin_choice": 2, "cell": {"a": 4.25, "b": 5.11, "c": 4.54}, "sites": [["Nb", "2a", 0.25, 0.25, 0.167], ["Ni", "2b", 0.25, 0.75, 0.167], ["Ni", "4e", 0.25, 0, 0.667]]}}, "measured": ["Measured at an unlisted temperature: a = 4.250 Å, b = 5.110 Å and c = 4.540 Å (Zhurnal Neorganicheskoi Khimii 3, 1626, 1958; COD 1522733). The relaxed volume is 2.0% smaller. In the measured cell, the relaxed fractional coordinates put every atom within 0.08 Å of its measured place."], "notes_on_the_results": {"notes": ["Relaxed NbNi₃: space group Pmmn, 8 atoms in the primitive cell, 12.08 Å³ per atom, 9.25 g/cm³", "Neighbours: Nb has 12 Ni at 2.54 to 2.62 Å [anticuboctahedron]. Ni1 has 8 Ni (2 at 2.50, 4 at 2.56 and 2 at 2.69 Å) and 4 Nb (2 at 2.54 and 2 at 2.59 Å) [anticuboctahedron]. Ni2 has 8 Ni at 2.50 to 2.69 Å and 4 Nb (1 at 2.56, 2 at 2.61 and 1 at 2.62 Å) [anticuboctahedron]. The shortest Nb–Nb distance is 3.57 Å.", "Formation energy: −0.284 eV per atom, from bcc Nb (space group Im-3m) and ferromagnetic fcc Ni (space group Fm-3m).", "Magnetism: no moments. No lower state came from starting with parallel or opposed spins.", "Band gap (r²SCAN): none, so it is a metal. The density of states at the Fermi level, averaged over about 0.1 eV, is 0.62 per eV per atom."]}, "run_times": {"this_calculation": ["ABINIT, r²SCAN single point, 12 runs: from 2.6 min (8 atoms, 48 k-points, spin-polarised, light settings) to 28 min (16 atoms, 120 k-points, spin-polarised, light settings) on 16 vCPUs (AMD EPYC), summing to 2.1 h.", "The learned potential PET-OMat, finite-difference Hessian to precondition DFT's relaxation, 2 runs (8 atoms): 8 s each on 4 vCPUs (Intel Xeon).", "ABINIT, r²SCAN relaxation, 2 runs (8 atoms, 2 steps): 7.7 min (200 k-points) and 9.4 min (490 k-points) on 16 vCPUs (AMD EPYC).", "ABINIT, r²SCAN single point with band energies (8 atoms, 490 k-points, bands at 220 k-points): 7.6 min on 16 vCPUs (AMD EPYC).", "Together these used 40 vCPU-hours."]}}